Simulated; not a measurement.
{"series": "Ions by the loss of X from Ga(NH3)X2, in the gas", "what_changes": "the ligand X", "about": "These values are gathered from the members' own records, and the series may have further members that aren't given here. A pair of members is compared in the methods that have both. The methods disagree on it if two put it in opposite orders, each by more than any stated margin, and it's otherwise too close to tell if one is within that margin. Signs are counted likewise. A percentage is null where the mean size is within the margin. Agreement between methods doesn't show that they're right.", "quantities": [{"quantity": "the threshold at 0 K of dissociative attachment, with the electron on what is lost, in eV"}, {"quantity": "the threshold at 0 K of dissociative ionisation, in eV", "methods_and_checks": ["A threshold is the least energy that an electron has to bring for the parts at rest, with no barrier or resonance calculated, and a negative one means that the step gives out energy. Single points in PySCF, in a triple-zeta basis with diffuse functions (quadruple zeta for CCSD(T)), on ωB97X-D3(BJ) structures, with a shared spin–orbit shift and, unless the value is vertical, zero-point energy. A member may never have been made. Each ion has the lowest form that any start reached. Other isomers weren't searched for, and may lie lower. The check that follows covers only the members that are marked as within it. On 16 measured thresholds of dissociative ionisation (of halomethanes, three hydrides and three carbonyls), ωB97M-V is off by a mean of 0.25 eV (2.1%), which passes the limit of 3% that was set beforehand, as do its trends."], "members": [{"member": "e⁻ + GaH2(NH3) → GaH(NH3)⁺ + H + 2 e⁻ (X = H)", "ωB97M-V": 8.93, "PBE0-D3(BJ)": 8.87, "r²SCAN-D4": 9.0, "B2GP-PLYP-D3(BJ)": 8.85, "CCSD(T)": 9.02}, {"member": "e⁻ + GaMe2(NH3) → GaMe(NH3)⁺ + CH3 + 2 e⁻ (X = Me)", "ωB97M-V": 8.28, "PBE0-D3(BJ)": 8.22, "r²SCAN-D4": 8.17, "B2GP-PLYP-D3(BJ)": 8.21, "CCSD(T)": 8.37}, {"member": "e⁻ + GaCl2(NH3) → GaCl(NH3)⁺ + Cl + 2 e⁻ (X = Cl)", "ωB97M-V": 10.65, "PBE0-D3(BJ)": 10.63, "r²SCAN-D4": 10.74, "B2GP-PLYP-D3(BJ)": 10.6, "CCSD(T)": 10.68}], "agreement": {"margin": 0.05, "all methods": {"on_each_member's_sign": {"agree": 3, "disagree": 0}, "on_each_pair's_order": {"agree": 3, "disagree": 0}}, "PBE0-D3(BJ) against ωB97M-V": {"on_each_member's_sign": {"agree": 3, "disagree": 0}, "on_each_pair's_order": {"agree": 3, "disagree": 0}, "mean_difference": -0.0467, "mean_absolute_difference_as_percent_of_the_mean_size": 0.5, "mean_absolute_difference_in_changes_between_members_as_percent_of_their_mean_size": 1.7}, "r²SCAN-D4 against ωB97M-V": {"on_each_member's_sign": {"agree": 3, "disagree": 0}, "on_each_pair's_order": {"agree": 3, "disagree": 0}, "mean_difference": 0.0167, "mean_absolute_difference_as_percent_of_the_mean_size": 1.0, "mean_absolute_difference_in_changes_between_members_as_percent_of_their_mean_size": 8.4}, "B2GP-PLYP-D3(BJ) against ωB97M-V": {"on_each_member's_sign": {"agree": 3, "disagree": 0}, "on_each_pair's_order": {"agree": 3, "disagree": 0}, "mean_difference": -0.0667, "mean_absolute_difference_as_percent_of_the_mean_size": 0.7, "mean_absolute_difference_in_changes_between_members_as_percent_of_their_mean_size": 1.3}, "CCSD(T) against ωB97M-V": {"on_each_member's_sign": {"agree": 3, "disagree": 0}, "on_each_pair's_order": {"agree": 3, "disagree": 0}, "mean_difference": 0.07, "mean_absolute_difference_as_percent_of_the_mean_size": 0.8, "mean_absolute_difference_in_changes_between_members_as_percent_of_their_mean_size": 2.5}}}, {"quantity": "the threshold at 0 K of dissociative attachment, with the electron on what remains, in eV"}]}